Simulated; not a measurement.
{"formula": "GdBiCr2O8", "space_group": "Imm2", "property": "refractive index and optical absorption", "method": {"name": "r²SCAN+U by independent particles, moved to HSE06's gap, without excitons, local fields, phonons or spin–orbit coupling", "program": "dft", "known_error": "We have no test on magnets, and in our tests on 54 other crystals with direct gaps over 1.2 eV, it missed the refractive index measured below the gap by 3% on average."}, "notes": ["HSE06 can hold up moments and open a false gap in a compound that is really a metal, as many with one d electron or a mixed valence are.", "The onsets share the error of HSE06's gap. In our tests on 44 magnetic insulators of 3d metals, HSE06 missed the measured gap, mostly an edge of absorption, by 0.7 eV on average, and was usually too wide.", "Coordinates of k are in the reciprocal axes of the conventional cell.", "The remaining notes are on the crystal's structure and ground state.", "In our tests on oxides, the gap in r²SCAN with a U missed measured ones by 0.5 eV on average, and was about as often too wide as too narrow.", "r²SCAN+U can choose the wrong magnetic order, or give one to a crystal that really has none.", "With a U, an order of the d orbitals can distort a crystal far more than it really does."], "caution": "Some of these results are doubtful; see the notes after them.", "structure": {"cell": {"a": 7.204, "b": 7.267, "c": 6.393}, "sites": [["Gd", "2a", 0, 0, 0], ["Bi", "2b", 0, 0.5, 0.2733], ["Cr", "2a", 0, 0, 0.5002], ["Cr", "2b", 0, 0.5, 0.7585], ["O", "4c", 0.1776, 0, 0.6732], ["O", "4c", 0.3221, 0, 0.0738], ["O", "4d", 0, 0.1775, 0.3252], ["O", "4d", 0, 0.3131, 0.9075]], "relaxed_in": "r²SCAN+U (U = 1 eV on Cr)", "starting_structure": "a calculated one, made by putting other elements into a structure from the Materials Project or the Crystallography Open Database and relaxing it with the learned potential PET-OMat"}, "values": {"refractive_index_at_long_wavelengths": 2.33, "electronic_permittivity": 5.44, "refractive_index_at_589_nm": 2.56, "refractive_index_at_589_nm_by_polarisation": {"along a": 2.6, "along b": 2.75, "along c": 2.56}, "birefringence_at_long_wavelengths": 0.244, "birefringence_at_589_nm": 0.191, "abbe_number": null, "onset_of_direct_absorption_at_1_per_μm_eV": 1.95, "onset_above_band_gap_eV": 0.05, "onset_of_direct_absorption_at_10_per_μm_eV": 2.01, "direct_absorption_at_589_nm_per_μm": 16, "efficiency_of_an_ideal_solar_cell_0.5_μm_thick_by_direct_absorption_percent": 22.5}, "ground_state": {"method": "r²SCAN+U", "program": "dft", "energy_above_hull_meV_per_atom": 44, "magnetic_order": "ferrimagnetic"}, "notes_on_the_results": {"notes": ["Every transition is moved up by 1.54 eV, which makes the least direct gap 1.92 eV, as in HSE06. That is also its band gap, to within 0.02 eV.", "The transition across r²SCAN+U's least direct gap, at the zone-boundary point k = (0, 1, 0), is forbidden or nearly so: its Kane energy 2|p|²/m is under 0.01 eV. The first transition at that point whose mean Kane energy is 1 eV or more lies 2.92 eV higher. But absorption is strong just above that gap, so the transition across the least direct gap doesn't describe the edge.", "The polarisations' onsets lie close together: their spread, from where one reaches 1 per μm to where all do, is 0.07 eV.", "Up to 9 eV, the mean ε₂, smoothed by 0.1 eV, has 5 peaks, of which the lowest in energy and the most prominent are 5.4 at 2.3 eV, 3.0 at 4.9 eV, 7.2 at 6.8 eV and 6.0 at 7.7 eV.", "Light of 589 nm lies above the direct gap, so the index there is the real part of a complex one, which we haven't tested and which can change fast with the wavelength. The mean index doesn't rise from 656 nm to 486, where it is 2.82 and 1.72, so it has no Abbe number.", "Sunlight (AM1.5G) offers 16.9 mA/cm² above the band gap of 1.90 eV, of which a film 500 nm thick on a mirror, with no reflection at its front, absorbs 15.2. With only the radiative loss of a perfect absorber with that gap, a film's efficiency would be 22.5%. That is as uncertain as the absorption near the edge.", "The shift exceeds the gap that it corrects, so the strength of the absorption near the edge is uncertain. Where that absorption is strong, the index is uncertain too, even at long wavelengths. In a magnet one shift for all transitions is crude, and those within an ion's own shell, which colour many such crystals, are missing. If p, d or f levels of Bi form a band edge, spin–orbit coupling mixes them, which can brighten a weak or forbidden transition, though not one that parity forbids. r²SCAN+U misplaces the f levels of Gd, so the transitions from or to them are unreliable.", "The remaining notes are on the crystal's structure and ground state.", "The crystal's relaxation began in space group I-4m2 with 12 atoms in the primitive cell, and didn't keep that symmetry."]}, "run_times": {"this_property": ["HSE06 single point with band energies, 2 runs (12 atoms, 45 k-points, spin-polarised): 39 s (bands at 1 k-point) and 40 s (bands at 7 k-points) on 16 vCPUs (AMD EPYC).", "r²SCAN+U single point with independent-particle optics (12 atoms, 6×6×6 k-mesh, 116 bands, k·p interpolation between the k-points, spin-polarised): 65 s on 16 vCPUs (Intel Xeon).", "r²SCAN+U single point with independent-particle optics (12 atoms, 6×6×6 k-mesh, 1 k-point for the optics, 37 empty bands, spin-polarised): 81 s on 16 vCPUs (Intel Xeon).", "Together these used 60 vCPU-minutes."]}}